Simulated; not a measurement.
{"formula": "FrPu2Cl7", "space_group": "Cmmm", "property": "electric field gradients and quadrupole couplings", "method": {"name": "r²SCAN+U (U = 1 eV on Pu)", "program": "dft", "known_error": "In our tests on 74 crystals, none a known magnet or with a U, 83 quadrupole couplings lay typically 10% from the measured ones, but small ones can be far off, and in four salts with nearly degenerate d orbitals Fe's Mössbauer splittings were mostly 1.6 to 3 times too large."}, "notes": ["The gradients are for atoms at rest. Vzz is the tensor's principal value of largest size. A coupling is the size of eQVzz/h, for the isotope's tabulated quadrupole moment Q (Stone, IAEA, INDC(NDS)-0833, 2021). A site's number counts its element's sites in the structure's order.", "Spin–orbit coupling is left out, which can move the gradients at and beside Pu. In our tests it moved some heavy elements' by next to nothing, and Bi's in Bi₂Se₃ by over half.", "We haven't compared a gradient at Fr with measurement, so the known error doesn't cover it.", "The gradients are those of the magnetic state, whose order, uneven filling of the orbitals or slight distortion can give a site a gradient or an asymmetry that the structure's symmetry forbids. Where it makes a site's atoms differ, the largest is given. An NQR line leaves out the hyperfine field of that order, which would split it.", "The remaining notes are on the crystal's structure and ground state.", "Nearly all the compounds of Fr from which the hull is built are copies of like elements' compounds, so a missing competing phase is likelier than usual.", "With spin–orbit coupling a gap in r²SCAN+U is usually too narrow, so it needn't be nearer the real one than the gap without.", "r²SCAN+U can choose the wrong magnetic order, or give one to a crystal that really has none."], "caution": "The crystal's structure or ground state is in some doubt; see the notes after the results.", "structure": {"cell": {"a": 8.706, "b": 14.205, "c": 5.465}, "sites": [["Fr", "2a", 0, 0, 0], ["Pu", "4j", 0, 0.305, 0.5], ["Cl", "2c", 0.5, 0, 0.5], ["Cl", "4i", 0, 0.293, 0], ["Cl", "8q", 0.1876, 0.1415, 0.5]], "relaxed_in": "r²SCAN+U (U = 1 eV on Pu)", "starting_structure": "a guess, made by putting other elements into another crystal's structure, with its cell estimated from like compounds, by learned potentials and a fit to DFT's volumes"}, "values": {"sites": {"Fr": {"Vzz_1e21_V_per_m2": -9.73, "asymmetry": 0.72}, "Pu": {"Vzz_1e21_V_per_m2": null}, "Cl1": {"Vzz_1e21_V_per_m2": 7.22, "asymmetry": 0.65, "Vzz_axis": "along b (towards a neighbouring Pu)", "isotope": "35Cl", "quadrupole_coupling_size_MHz": 14.3, "highest_NQR_line_MHz": 7.61}, "Cl2": {"Vzz_1e21_V_per_m2": 7.67, "asymmetry": 0.12, "Vzz_axis": "along c (towards a neighbouring Pu)", "isotope": "35Cl", "quadrupole_coupling_size_MHz": 15.1, "highest_NQR_line_MHz": 7.59}, "Cl3": {"Vzz_1e21_V_per_m2": 3.07, "asymmetry": 0.14, "Vzz_axis": "at 34° to its shortest bond (to Pu)", "isotope": "35Cl", "quadrupole_coupling_size_MHz": 6.07, "highest_NQR_line_MHz": 3.05}}}, "ground_state": {"method": "r²SCAN+U", "program": "dft", "energy_above_hull_meV_per_atom": 3, "magnetic_order": "antiferromagnetic"}, "notes_on_the_results": {"notes": ["In 10²¹ V/m², Vzz comes out as +4.92 (asymmetry 0.31) at Pu. That isn't given as a value, since the f shell may be partly filled, and this calculation can't be relied on for which of its orbitals are filled.", "By Löwdin's projections, Cl1's p orbital along the axis of Vzz holds 1.73 electrons, and the two across it 1.85 each on average; Cl2's p orbital along the axis of Vzz holds 1.71 electrons, and the two across it 1.85 each on average; Cl3's p orbital along the axis of Vzz holds 1.77 electrons, and the two across it 1.85 each on average. These counts move charge from anions to cations, so they compare only between sites with like neighbours, and to about 0.03 electron. In our tests an imbalance of under 0.2 electron followed the gradient poorly.", "The remaining notes are on the crystal's structure and ground state.", "The ground state's moments on plutonium are the spins alone, without the orbital moments that spin–orbit coupling brings. The real moments on plutonium, and their order, may be quite different, or they may vanish.", "The electrons with a U may settle in several states, and this is the lowest that a search found in this cell."]}, "run_times": {"this_property": ["r²SCAN+U single point with electric field gradients (20 atoms, 90 k-points, spin-polarised): 45 s on 16 vCPUs (Intel Xeon).", "r²SCAN+U single point (20 atoms, 90 k-points, spin-polarised): 1.8 min on 16 vCPUs (Intel Xeon).", "Together these used 40 vCPU-minutes."]}}